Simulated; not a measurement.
{"formula": "Ag2AlBr5", "space_group": "C2/c", "property": "relaxed structure and formation energy", "method": {"name": "r²SCAN+rVV10", "program": "dft"}, "notes": ["A learned potential took the relaxation's first steps, and DFT finished it. No distortion of lower symmetry was looked for, except any that an order of spins or orbitals brings, so the crystal may be unstable against one.", "The hull is built from a list of measured and predicted phases of these elements, in the same method. Most of those were relaxed by a learned potential and then loosely by DFT, which in a few left the potential's cell as it was.", "In our tests the cohesive energies of 22 transition metals missed by 0.4 eV per atom on average, and a compound carries its elements' errors in proportion.", "A label such as Ag1 counts that element's sites, in the structure's order.", "The formation energy is relative to fcc Ag, fcc Al and solid Br₂.", "Our list of phases has no other structure of this formula, so none was compared.", "r²SCAN+rVV10 puts Cu's and Ag's filled d levels too high, so such a compound's gap is typically 1 to 2 eV too narrow, and can close."], "values": {"formation_energy_eV_per_atom": -0.785, "energy_above_hull_meV_per_atom": 59, "cohesive_energy_eV_per_atom": 2.97, "band_gap_eV": 2.07, "gap_is_direct": true, "least_direct_gap_eV": 2.07, "density_g_per_cm3": 4.45, "volume_Å3_per_atom": 29.96, "magnetic_order": "none", "dimensions_of_bonding": 3, "is_polar": false, "nearest_neighbours_Å": {"Al–Br": 2.29, "Ag–Br": 2.75}, "neighbours": {"Ag1": "6 Br (2 at 2.76, 2 at 2.81 and 2 at 3.01 Å) [AgBr₆ octahedron, angles 76 to 104°]", "Ag2": "6 Br (2 at 2.75, 2 at 2.96 and 2 at 3.14 Å) [AgBr₆ octahedron, uneven bonds, angles 72 to 108°]", "Al": "4 Br (2 at 2.29 and 2 at 2.33 Å) [AlBr₄ tetrahedron, angles 104 to 113°]", "Br1": "4 Ag (2 at 2.76 and 2 at 2.96 Å)", "Br2": "1 Al at 2.29 Å and 2 Ag at 3.01 and 3.14 Å", "Br3": "1 Al at 2.33 Å and 2 Ag at 2.75 and 2.81 Å"}, "shortest_distances_of_other_pairs_Å": {"Ag–Ag": 3.72}, "lowest_mixture_of_other_formulas": [{"formula": "AgAlBr4", "space_group": "P-42c", "share_of_atoms": 0.75, "formation_energy_eV_per_atom": -0.98, "structure_is_by_analogy": true}, {"formula": "AgBr", "space_group": "Fm-3m", "share_of_atoms": 0.25, "formation_energy_eV_per_atom": -0.436, "structure_is_from": "the Materials Project"}], "energy_above_that_mixture_meV_per_atom": 59}, "structure": {"cell": {"a": 10.516, "b": 10.509, "c": 9.978, "beta": 119.61}, "sites": [["Ag", "4a", 0, 0, 0], ["Ag", "4c", 0.25, 0.25, 0], ["Al", "4e", 0, 0.4018, 0.25], ["Br", "4e", 0, 0.888, 0.25], ["Br", "8f", 0.0217, 0.2803, 0.4511], ["Br", "8f", 0.1972, 0.4622, 0.8179]], "relaxed_in": "r²SCAN+rVV10", "before_relaxation": {"source": "a calculated one from the Alexandria database", "space_group": "C2/c", "cell": {"a": 10.926, "b": 10.837, "c": 9.981, "beta": 118.84}, "sites": [["Ag", "4a", 0, 0, 0], ["Ag", "4c", 0.25, 0.25, 0], ["Al", "4e", 0, 0.4059, 0.25], ["Br", "4e", 0, 0.8949, 0.25], ["Br", "8f", 0.0085, 0.2853, 0.4458], ["Br", "8f", 0.1957, 0.4644, 0.829]]}}, "notes_on_the_results": {"notes": ["Through its 6 Br, each Ag shares faces with 2 Ag, and corners with 4 Ag (Ag–Br–Ag 121 to 129°) and 4 Al. Through its 4 Br, Al shares corners with 8 Ag.", "No moments survive from a start with parallel spins.", "The band gap is direct, at Γ."], "on_the_method": {"known_error": "On compounds with a large volume per atom in our tests, it missed measured formation enthalpies by 0.06 eV per atom and volumes by 1.7% on average. Its competing phases and elements may have used any of our builds. Put on one zero, their energies agreed within 0.13 meV per atom in nine of ten, but about one magnetic run in fifty ended in another state."}}, "run_times": {"relaxation_and_ground_state": ["The learned potential PET-MAD, first guess at the structure, which DFT may not use (16 atoms): 13 s on 4 vCPUs (AMD EPYC).", "r²SCAN+rVV10 single point, 2 runs (16 atoms): 6 s (3×3×3 k-mesh, spin-polarised) and 6 s (75 k-points) on 16 vCPUs (AMD EPYC).", "r²SCAN+rVV10 relaxation (16 atoms, 3×3×3 k-mesh, 7 steps): 17 s on 16 vCPUs (Intel Xeon).", "r²SCAN+rVV10 single point with band energies (16 atoms, 3×3×3 k-mesh, bands at 44 k-points): 12 s on 16 vCPUs (Intel Xeon).", "r²SCAN+rVV10 single point with band energies (16 atoms, 3×3×3 k-mesh, bands at 5 k-points): 21 s on 4 vCPUs (Intel Xeon).", "Together these used 13 vCPU-minutes."]}}